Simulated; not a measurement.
{"formula": "C8H10Br2Cl4N6O2Pd", "space_group": "P-1", "property": "electric field gradients and quadrupole couplings", "method": {"name": "r²SCAN+rVV10", "program": "dft", "known_error": "In our tests on 74 crystals, 83 quadrupole couplings of various elements lay typically 10% from the measured ones, and within 25% four times in five, though small ones can be far off."}, "notes": ["The gradients are for atoms at rest. Vzz is the tensor's principal value of largest size. A coupling is the size of eQVzz/h, for the isotope's tabulated quadrupole moment Q (Stone, IAEA, INDC(NDS)-0833, 2021). A site's number counts its element's sites in the structure's order.", "Our tests had no ²H, and no ¹⁴N in a molecule. Where water or a CH₃, NH₃ or NH₄ group turns, a measured coupling is an average, and can be far smaller.", "The remaining notes are on the crystal's structure and ground state.", "In a crystal of molecules, the gap in r²SCAN+rVV10 was typically 35 to 45% narrower than by G₀W₀ in our tests."], "caution": "Some of these results are doubtful; see the notes after them.", "structure": {"cell": {"a": 6.428, "b": 8.611, "c": 9.075, "alpha": 70.93, "beta": 71.42, "gamma": 70.11}, "sites": [["Pd", "1a", 0, 0, 0], ["C", "2i", 0.2457, 0.0559, 0.3965], ["C", "2i", 0.2484, 0.3365, 0.2168], ["C", "2i", 0.266, 0.3919, 0.3423], ["C", "2i", 0.2689, 0.2802, 0.4881], ["O", "2i", 0.2412, 0.9102, 0.4184], ["N", "2i", 0.2366, 0.4335, 0.0722], ["N", "2i", 0.2437, 0.1725, 0.2501], ["N", "2i", 0.2559, 0.1201, 0.5139], ["H", "2i", 0.2312, 0.3822, 0.9876], ["H", "2i", 0.2396, 0.1282, 0.1597], ["H", "2i", 0.2467, 0.0394, 0.6262], ["H", "2i", 0.2389, 0.5576, 0.0411], ["H", "2i", 0.2827, 0.3121, 0.5899], ["Br", "2i", 0.2932, 0.6119, 0.3072], ["Cl", "2i", 0.21, 0.8141, 0.8387], ["Cl", "2i", 0.2697, 0.154, 0.8872]], "relaxed_in": "r²SCAN+rVV10", "starting_structure": "a measured one from the Crystallography Open Database"}, "values": {"sites": {"Pd": {"Vzz_1e21_V_per_m2": null}, "C1": {"Vzz_1e21_V_per_m2": -2.02, "asymmetry": 0.95}, "C2": {"Vzz_1e21_V_per_m2": 2.77, "asymmetry": 0.88}, "C3": {"Vzz_1e21_V_per_m2": 2.77, "asymmetry": 0.04}, "C4": {"Vzz_1e21_V_per_m2": -3.54, "asymmetry": 0.88}, "O": {"Vzz_1e21_V_per_m2": -13.6, "asymmetry": 0.41, "isotope": "17O", "quadrupole_coupling_size_MHz": 8.41, "highest_NQR_line_MHz": 2.44}, "N1": {"Vzz_1e21_V_per_m2": -6.47, "asymmetry": 0.42, "isotope": "14N", "quadrupole_coupling_size_MHz": 3.2, "highest_NQR_line_MHz": 2.73}, "N2": {"Vzz_1e21_V_per_m2": -6.71, "asymmetry": 0.43, "isotope": "14N", "quadrupole_coupling_size_MHz": 3.31, "highest_NQR_line_MHz": 2.84}, "N3": {"Vzz_1e21_V_per_m2": -5.81, "asymmetry": 0.43, "isotope": "14N", "quadrupole_coupling_size_MHz": 2.87, "highest_NQR_line_MHz": 2.47}, "H1": {"Vzz_1e21_V_per_m2": 3.27, "asymmetry": 0.18, "isotope": "2H", "quadrupole_coupling_size_MHz": 0.226, "highest_NQR_line_MHz": 0.179}, "H2": {"Vzz_1e21_V_per_m2": 3.1, "asymmetry": 0.2, "isotope": "2H", "quadrupole_coupling_size_MHz": 0.214, "highest_NQR_line_MHz": 0.171}, "H3": {"Vzz_1e21_V_per_m2": 3.0, "asymmetry": 0.16, "isotope": "2H", "quadrupole_coupling_size_MHz": 0.208, "highest_NQR_line_MHz": 0.164}, "H4": {"Vzz_1e21_V_per_m2": 3.31, "asymmetry": 0.16, "isotope": "2H", "quadrupole_coupling_size_MHz": 0.229, "highest_NQR_line_MHz": 0.181}, "H5": {"Vzz_1e21_V_per_m2": 2.72, "asymmetry": 0.07, "isotope": "2H", "quadrupole_coupling_size_MHz": 0.188, "highest_NQR_line_MHz": 0.144}, "Br": {"Vzz_1e21_V_per_m2": 83.5, "asymmetry": 0.04, "isotope": "79Br", "quadrupole_coupling_size_MHz": 623, "highest_NQR_line_MHz": 312}, "Cl1": {"Vzz_1e21_V_per_m2": 17.2, "asymmetry": 0.33, "Vzz_axis": "towards a neighbouring Pd", "isotope": "35Cl", "quadrupole_coupling_size_MHz": 34.0, "highest_NQR_line_MHz": 17.3}, "Cl2": {"Vzz_1e21_V_per_m2": 17.4, "asymmetry": 0.18, "Vzz_axis": "towards a neighbouring Pd", "isotope": "35Cl", "quadrupole_coupling_size_MHz": 34.3, "highest_NQR_line_MHz": 17.2}}}, "ground_state": {"method": "r²SCAN+rVV10", "program": "dft", "energy_above_hull_meV_per_atom": 129, "magnetic_order": "none"}, "notes_on_the_results": {"notes": ["In 10²¹ V/m², Vzz comes out as −18.6 (asymmetry 0.02) at Pd. That isn't given as a value, since it's what is left of large parts that cancel, on which our codes have disagreed.", "By Löwdin's projections, Cl1's p orbital along the axis of Vzz holds 1.66 electrons, and the two across it 1.94 each on average; Cl2's p orbital along the axis of Vzz holds 1.65 electrons, and the two across it 1.94 each on average. These counts move charge from anions to cations, so they compare only between sites with like neighbours, and to about 0.03 electron. In our tests such counts followed large changes of a gradient, but not always those of about 10%.", "Where the asymmetry is near 1, Vzz's sign and axis say little."]}, "run_times": {"this_property": ["r²SCAN+rVV10 single point with electric field gradients (33 atoms, 100 k-points): 24 s on 16 vCPUs (Intel Xeon).", "r²SCAN+rVV10 single point (33 atoms, 100 k-points): 44 s on 16 vCPUs (Intel Xeon).", "Together these used 18 vCPU-minutes."]}}